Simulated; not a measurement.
{"formula": "MgIn2TiO6", "space_group": "R3", "property": "band gap under pressure", "method": {"name": "r²SCAN, from cells of slightly less and more volume with the shape and atoms relaxed, at 0 K", "program": "our DFT code", "known_error": "In our tests of r²SCAN on nine mostly stiff crystals without moments, the gap's dE/d ln V was on average 1.0 eV from the measured one and its dE/dP 7 meV per GPa, though a soft crystal's error per GPa can be many times that."}, "notes": ["The remaining notes are on the crystal's structure and ground state.", "In a wide-gap oxide of Ti, V, Nb, Ta, Mo or W, the gap in r²SCAN is typically 0 to 15% below the measured edge of absorption, by our tests."], "structure": {"cell": {"a": 5.292, "c": 14.084}, "sites": [["Mg", "3a", 0, 0, 0], ["In", "3a", 0, 0, 0.2188], ["In", "3a", 0, 0, 0.7144], ["Ti", "3a", 0, 0, 0.502], ["O", "9b", 0.0045, 0.3776, 0.772], ["O", "9b", 0.0237, 0.7215, 0.6011]], "relaxed_in": "r²SCAN", "starting_structure": "a calculated one from the Alexandria database"}, "values": {"gap_slope_with_pressure_meV_per_GPa": 22.6, "gap_slope_with_log_volume_eV": -3.63, "least_direct_gap_slope_with_log_volume_eV": -3.61, "hydrostatic_bulk_modulus_GPa": 161}, "ground_state": {"method": "r²SCAN", "program": "our DFT code", "energy_above_hull_meV_per_atom": 54, "band_gap_eV": 3.35, "magnetic_order": "none"}, "repeats": [{"of": "a calculation under pressure", "report": ["This is VASP's calculation of the response to pressure, in r²SCAN, after the crystal was relaxed again.", "Under pressure: with 2% less and more volume (steps of 0.02 in ln V), and the shape and atoms relaxed, the pressure changes by +3.37 and −3.09 GPa, which is a bulk modulus of 161 GPa.", "The r²SCAN gap changes by +70 meV when squeezed and by −75 meV when stretched, so dE/d ln V is −3.63 eV and dE/dP is 22.5 meV per GPa.", "The least direct gap changes by +70 meV when squeezed and by −75 meV when stretched, so its dE/d ln V is −3.61 eV and its dE/dP is 22.4 meV per GPa.", "To allow for noise, this repeat takes a kink 1.5 times as large as a first run would. It may leave a strained cell's shape less fully relaxed, and doesn't refine its search for the band edges."], "run_times": {"this_calculation": ["The learned potential PET-OMat, finite-difference Hessian to precondition DFT's relaxation, 4 runs (10 atoms): 9 to 11 s each on 4 vCPUs (AMD EPYC), summing to 39 s."]}}], "notes_on_the_results": {"notes": ["With 2% less and more volume (steps of 0.02 in ln V), and the shape and atoms relaxed, the pressure changes by +3.36 and −3.08 GPa, which is a bulk modulus of 161 GPa. Each 1% of volume changes a by 0.26% and c by 0.48%.", "The r²SCAN gap changes by +70 meV when squeezed and by −75 meV when stretched, so dE/d ln V is −3.63 eV and dE/dP is 22.6 meV per GPa.", "The least direct gap changes by +69 meV when squeezed and by −75 meV when stretched, so its dE/d ln V is −3.61 eV and its dE/dP is 22.4 meV per GPa."]}, "run_times": {"this_property": ["Our DFT code, r²SCAN relaxation in a fixed cell, 5 runs (10 atoms, 7×7×7 k-mesh): from 8 s (2 steps) to 18 s (6 steps) on 16 vCPUs (AMD EPYC), summing to 64 s.", "Our DFT code, r²SCAN single point with band energies, 3 runs (10 atoms, 98 k-points, bands at 51 k-points): 11 to 14 s each on 4 vCPUs (AMD EPYC), summing to 37 s.", "Together these used 20 vCPU-minutes."]}}